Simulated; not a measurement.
{"material": "Cr on 4H-SiC(000-1)", "family": "contacts to silicon carbide", "design": {"semiconductor": "4H-SiC", "face": "(000-1)", "contact": "Cr"}, "name": "Cr on 4H-SiC(000-1)", "semiconductor": "4H-SiC", "semiconductor_face": "(000-1)", "contact": "Cr", "contact_structure": "bcc", "contact_space_group": "Im-3m", "spin": "none, so any magnetic order is left out", "terminating_element": null, "segregated_element": null, "method": "Periodic cells of alternating semiconductor and contact, each with two interfaces and its own orientation of the contact, which takes the strain. The learned potential PET-MAD chose each cell's endings and arrangement. Our DFT code then relaxed all but the semiconductor's middle in r²SCAN (PAW, 480 eV). A barrier joins r²SCAN's Fermi level to the bulk's HSE06 band edges through the electrostatic potential in that middle, with spin–orbit coupling in the valence edge. It is the named face's, and the interface energy is the mean of that face's and the opposite one's. The interface energy is against the bulk semiconductor and the strained contact, whose strain energy is the learned potential's, at the chemical potentials given, which are in the middle of any range that is left free, and against the pure element for any added atoms. That with no reservoir has each cell at the potentials that favour it least, of those that the two crystals allow. A relaxation has settled once its forces are under 0.12 eV/Å and the next step promises under 0.03 eV, or once they are under 0.35 eV/Å and two steps have gained under 0.03 eV.", "check_against_measurements": {"summary": "This method failed its comparison with measurements on such contacts. Against 8 published barriers of cleanly laid or reacted contacts on bare 6H-SiC, it was 0.39 eV off (root mean square), and 0.18 eV too high on average. Seven more, on oxygen-covered 3C-SiC, were 0.71 eV too low. Over all 15, the difference between two contacts was 0.51 eV off, which is worse than the 0.41 eV of predicting none, and had the right sign in only 12 of 23 pairs that differ by 0.2 eV or more. Most compounds, and interface energies, are unchecked. The calculated gaps are 0.11 to 0.14 eV under the measured ones in Hara's thesis (Kyoto University). So these values are this method's, and aren't known to be a real contact's.", "properties": {}}, "notes": ["on this polar face the barrier is rough, as the potential's slope in the semiconductor's middle is followed in a straight line to the face", "every interface is clean and at 0 K; the search lets the outer 3 to 4 Å of each crystal mix, which for a reactive metal can take up most or all of the contact, as that may be only 11 Å thick", "the search is short and can miss the lowest arrangement, and the barriers have no image lowering or band bending", "the k-mesh is shifted to leave out the zone's centre, so states at a band's very edge aren't sampled; a negative barrier means that the Fermi level lies in the band, and its size is rough", "VASP supplied the band edges' small steps from the k-mesh to the true extrema, and the spin–orbit shift", "the search could add or remove outer atoms, so the element that meets the contact needn't be the one that usually ends this face"], "electron_barrier_eV": 1.25, "hole_barrier_eV": 1.89, "hse06_band_gap_eV": 3.14, "interface_energy_J_per_m2": 2.38, "interface_energy_with_no_reservoir_J_per_m2": 2.6, "values_are": "means over the cells", "cells_without_a_result": 0, "barrier_standard_error_eV": 0.58, "barrier_standard_error_is": "from these cells' scatter", "chemical_potentials_against_the_elements_eV": {"Si": -0.36, "C": -0.36, "Cr": 0.0}, "cells": [{"contact_face": "(310)", "contact_strains_percent": [-0.1, -2.8], "area_angstrom2": 49.2, "formula": "C57Cr56Si58", "electron_barrier_eV": 1.83, "hole_barrier_eV": 1.31, "interface_energy_J_per_m2": 2.27, "rough_electron_barrier_at_the_opposite_face_eV": 1.05, "k_mesh": [4, 4, 1], "largest_force_eV_per_angstrom": 0.048, "relaxation_settled": true, "thickest_mixed_layer_angstrom": 0.0, "contact_atoms": 56, "contact_atoms_over_3.6_angstrom_from_the_semiconductors": 29, "structure_from_the_learned_potential": {"lattice_angstrom": [[-3.076, 5.327, 0.0], [-6.152, -5.327, 0.0], [3.339, -0.403, 36.98]], "species": ["Cr", "Cr", "Cr", "Cr", "Cr", "Cr", "Cr", "Cr", "Cr", "Cr", "Cr", "Cr", "Cr", "Cr", "C", "Cr", "Cr", "C", "C", "Si", "Si", "Si", "Si", "Si", "Si", "C", "C", "C", "C", "C", "C", "Si", "Si", "Si", "Si", "Si", "Si", "C", "C", "C", "C", "C", "C", "Si", "Si", "Si", "Si", "Si", "Si", "C", "C", "C", "C", "C", "C", "Si", "Si", "Si", "Si", "Si", "Si", "C", "C", "C", "C", "C", "C", "Si", "Si", "Si", "Si", "Si", "Si", "C", "C", "C", "C", "C", "C", "Si", "Si", "Si", "Si", "Si", "Si", "C", "C", "C", "C", "C", "C", "Si", "Si", "Si", "Si", "Si", "Si", "C", "C", "C", "C", "C", "C", "Si", "Si", "Si", "Si", "Si", "Si", "C", "C", "C", "C", "C", "C", "Si", "Si", "Si", "Si", "Si", "Si", "C", "C", "C", "C", "C", "C", "Si", "Si", "Si", "Si", "Cr", "Cr", "Cr", "Cr", "Cr", "Cr", "Cr", "Cr", "Cr", "Cr", "Cr", "Cr", "Cr", "Cr", "Cr", "Cr", "Cr", "Cr", "Cr", "Cr", "Cr", "Cr", "Cr", "Cr", "Cr", "Cr", "Cr", "Cr", "Cr", "Cr", "Cr", "Cr", "Cr", "Cr", "Cr", "Cr", "Cr", "Cr", "Cr", "Cr"], "cartesian_positions_angstrom": [[-1.268, 0.771, -15.079], [-6.628, -1.865, -15.064], [-5.122, 3.409, -15.04], [-5.853, 0.774, -14.952], [-7.957, -0.005, -14.201], [-4.059, -2.673, -14.148], [-3.284, -0.02, -14.153], [-2.571, 2.62, -14.149], [-3.962, 4.431, -13.361], [-6.198, -3.397, -13.253], [-4.567, 1.832, -13.053], [-5.413, -0.729, -13.002], [-7.734, -1.56, -12.517], [-7.022, 0.999, -12.289], [-8.927, 0.151, -12.253], [-2.892, -1.681, -12.245], [-1.865, 0.987, -12.241], [-4.765, -2.481, -12.227], [-3.724, 0.209, -12.231], [-4.599, 2.614, -10.48], [-9.201, -0.028, -10.403], [-6.084, -0.053, -10.382], [-4.649, -2.648, -10.354], [-1.541, 2.667, -10.355], [-3.17, 0.024, -10.345], [-1.551, 0.863, -9.837], [-3.09, -1.772, -9.822], [-7.673, 0.887, -9.807], [-3.093, 3.542, -9.764], [-6.16, -1.797, -9.703], [-4.636, 0.9, -9.671], [-3.072, -1.772, -7.892], [-3.079, 3.554, -7.875], [-1.545, 0.886, -7.893], [-7.673, 0.889, -7.884], [-6.153, -1.778, -7.837], [-4.619, 0.898, -7.826], [-1.544, -0.884, -7.272], [-6.153, -3.567, -7.271], [-7.694, -0.881, -7.255], [-3.067, 1.782, -7.252], [-4.608, -0.891, -7.246], [-6.159, 1.791, -7.247], [-6.152, -3.558, -5.356], [-4.61, -0.89, -5.347], [-7.691, -0.883, -5.352], [-6.156, 1.783, -5.346], [-1.54, -0.885, -5.357], [-3.07, 1.779, -5.349], [-7.69, 0.89, -4.724], [-3.073, -1.772, -4.722], [-6.153, -1.778, -4.731], [-4.614, 0.89, -4.729], [-3.077, 3.555, -4.729], [-1.537, 0.888, -4.726], [-7.69, 0.888, -2.832], [-3.076, -1.776, -2.832], [-6.152, -1.776, -2.832], [-4.614, 0.888, -2.832], [-3.076, 3.552, -2.832], [-1.538, 0.888, -2.832], [-6.152, 0.0, -2.209], [-4.614, 2.664, -2.209], [-4.614, -2.664, -2.209], [-3.076, 0.0, -2.209], [-1.538, 2.664, -2.209], [0.0, 0.0, -2.209], [-6.152, 0.0, -0.315], [-4.614, 2.664, -0.315], [-4.614, -2.664, -0.315], [-3.076, 0.0, -0.315], [-1.538, 2.664, -0.315], [0.0, 0.0, -0.315], [-7.69, 0.888, 0.315], [-3.076, -1.776, 0.315], [-6.152, -1.776, 0.315], [-4.614, 0.888, 0.315], [-3.076, 3.552, 0.315], [-1.538, 0.888, 0.315], [-7.69, 0.888, 2.203], [-3.076, -1.776, 2.203], [-6.152, -1.776, 2.203], [-4.614, 0.888, 2.203], [-3.076, 3.552, 2.203], [-1.538, 0.888, 2.203], [-6.152, -3.552, 2.826], [-4.614, -0.888, 2.826], [-7.69, -0.888, 2.826], [-6.152, 1.776, 2.826], [-1.538, -0.888, 2.826], [-3.076, 1.776, 2.826], [-6.154, -3.553, 4.724], [-4.617, -0.891, 4.723], [-7.686, -0.889, 4.721], [-6.149, 1.777, 4.723], [-1.539, -0.886, 4.726], [-3.074, 1.775, 4.723], [-7.69, 0.888, 5.343], [-3.079, -1.772, 5.353], [-6.155, -1.783, 5.361], [-4.608, 0.884, 5.352], [-3.072, 3.553, 5.35], [-1.54, 0.889, 5.367], [-7.687, 0.889, 7.229], [-3.077, 3.553, 7.236], [-4.604, 0.879, 7.243], [-3.084, -1.774, 7.245], [-1.542, 0.888, 7.266], [-6.151, -1.788, 7.261], [-4.616, 2.666, 7.822], [-6.154, -0.0, 7.828], [-6.148, -5.329, 7.868], [-4.607, -2.68, 7.872], [-1.557, 2.666, 7.906], [-3.063, -0.004, 7.91], [-4.656, 2.664, 9.69], [-6.17, 0.015, 9.709], [-9.182, -0.01, 9.765], [-4.576, -2.712, 9.802], [-1.561, 2.684, 9.821], [-3.07, -0.034, 9.845], [-6.116, -1.76, 10.288], [-4.62, 0.904, 10.299], [-3.154, 3.554, 10.424], [-3.074, -1.807, 10.438], [-7.673, 0.846, 10.443], [-1.486, 0.902, 10.472], [-5.046, 1.157, 12.098], [-4.092, 3.77, 12.117], [-5.978, -1.466, 12.122], [-6.709, -4.126, 12.184], [-3.291, -2.164, 12.682], [-7.341, 0.552, 12.705], [-2.61, 0.342, 12.951], [-1.884, 3.104, 13.064], [-4.634, -0.414, 13.798], [-5.37, -3.046, 13.803], [-3.091, 4.947, 13.886], [-3.878, 2.234, 13.888], [-5.958, 1.461, 14.65], [-2.119, -1.205, 14.674], [-6.739, -1.2, 14.681], [-1.347, 1.458, 14.701], [-4.17, -2.01, 15.578], [-8.012, 0.664, 15.599], [-3.418, 0.658, 15.639], [-2.658, 3.329, 15.682], [-0.87, -0.139, 16.546], [-4.718, 2.523, 16.535], [-6.248, -2.806, 16.514], [-5.481, -0.144, 16.503], [-2.938, -0.946, 17.412], [-6.781, 1.717, 17.399], [-2.171, 1.719, 17.422], [-7.55, -0.944, 17.411], [-5.01, -1.749, 18.307], [-5.785, -4.41, 18.326], [-4.248, 0.917, 18.332], [-3.485, 3.584, 18.352], [-7.085, -2.549, 19.227], [-1.707, 0.12, 19.26], [-6.313, 0.115, 19.214], [-5.544, 2.779, 19.229], [-3.0, 1.978, 20.145], [-3.767, -0.685, 20.128], [-8.389, -0.687, 20.128], [-4.54, -3.35, 20.122], [-5.065, 1.174, 21.043], [-5.849, -1.497, 20.996], [-4.32, 3.843, 21.088], [-6.624, -4.16, 21.066]]}, "structure_relaxed_in_r2scan": {"lattice_angstrom": [[-3.076, 5.327, 0.0], [-6.152, -5.327, 0.0], [3.114, -0.346, 37.063]], "species": ["Cr", "Cr", "Cr", "Cr", "Cr", "Cr", "Cr", "Cr", "Cr", "Cr", "Cr", "Cr", "Cr", "Cr", "C", "Cr", "Cr", "C", "C", "Si", "Si", "Si", "Si", "Si", "Si", "C", "C", "C", "C", "C", "C", "Si", "Si", "Si", "Si", "Si", "Si", "C", "C", "C", "C", "C", "C", "Si", "Si", "Si", "Si", "Si", "Si", "C", "C", "C", "C", "C", "C", "Si", "Si", "Si", "Si", "Si", "Si", "C", "C", "C", "C", "C", "C", "Si", "Si", "Si", "Si", "Si", "Si", "C", "C", "C", "C", "C", "C", "Si", "Si", "Si", "Si", "Si", "Si", "C", "C", "C", "C", "C", "C", "Si", "Si", "Si", "Si", "Si", "Si", "C", "C", "C", "C", "C", "C", "Si", "Si", "Si", "Si", "Si", "Si", "C", "C", "C", "C", "C", "C", "Si", "Si", "Si", "Si", "Si", "Si", "C", "C", "C", "C", "C", "C", "Si", "Si", "Si", "Si", "Cr", "Cr", "Cr", "Cr", "Cr", "Cr", "Cr", "Cr", "Cr", "Cr", "Cr", "Cr", "Cr", "Cr", "Cr", "Cr", "Cr", "Cr", "Cr", "Cr", "Cr", "Cr", "Cr", "Cr", "Cr", "Cr", "Cr", "Cr", "Cr", "Cr", "Cr", "Cr", "Cr", "Cr", "Cr", "Cr", "Cr", "Cr", "Cr", "Cr"], "cartesian_positions_angstrom": [[-1.096, 0.72, -15.122], [-6.454, -1.93, -15.112], [-4.928, 3.356, -15.105], [-5.675, 0.724, -15.023], [-7.781, -0.054, -14.254], [-3.885, -2.715, -14.188], [-3.119, -0.057, -14.194], [-2.393, 2.577, -14.206], [-3.771, 4.395, -13.393], [-6.044, -3.484, -13.299], [-4.396, 1.798, -13.12], [-5.224, -0.806, -13.086], [-7.474, -1.617, -12.554], [-6.852, 0.927, -12.421], [-8.723, 0.049, -12.265], [-2.741, -1.742, -12.342], [-1.688, 0.926, -12.263], [-4.606, -2.565, -12.26], [-3.566, 0.154, -12.26], [-4.58, 2.621, -10.472], [-9.164, -0.057, -10.429], [-6.085, -0.041, -10.388], [-4.63, -2.677, -10.382], [-1.539, 2.677, -10.385], [-3.157, 0.01, -10.377], [-1.533, 0.853, -9.867], [-3.077, -1.783, -9.825], [-7.667, 0.876, -9.77], [-3.086, 3.533, -9.746], [-6.135, -1.803, -9.726], [-4.613, 0.892, -9.689], [-3.068, -1.778, -7.896], [-3.077, 3.547, -7.875], [-1.538, 0.881, -7.913], [-7.673, 0.885, -7.875], [-6.148, -1.784, -7.855], [-4.611, 0.891, -7.841], [-1.541, -0.887, -7.267], [-6.153, -3.57, -7.266], [-7.686, -0.89, -7.25], [-3.061, 1.772, -7.252], [-4.605, -0.897, -7.246], [-6.15, 1.784, -7.245], [-6.155, -3.56, -5.359], [-4.61, -0.893, -5.351], [-7.688, -0.888, -5.354], [-6.152, 1.78, -5.35], [-1.541, -0.887, -5.361], [-3.068, 1.774, -5.355], [-7.687, 0.888, -4.725], [-3.071, -1.775, -4.721], [-6.149, -1.781, -4.728], [-4.61, 0.887, -4.727], [-3.075, 3.552, -4.728], [-1.535, 0.884, -4.723], [-7.69, 0.888, -2.832], [-3.076, -1.776, -2.832], [-6.152, -1.776, -2.832], [-4.614, 0.888, -2.832], [-3.076, 3.552, -2.832], [-1.538, 0.888, -2.832], [-6.152, 0.0, -2.209], [-4.614, 2.664, -2.209], [-4.614, -2.664, -2.209], [-3.076, 0.0, -2.209], [-1.538, 2.664, -2.209], [0.0, 0.0, -2.209], [-6.152, 0.0, -0.315], [-4.614, 2.664, -0.315], [-4.614, -2.664, -0.315], [-3.076, 0.0, -0.315], [-1.538, 2.664, -0.315], [0.0, 0.0, -0.315], [-7.69, 0.888, 0.315], [-3.076, -1.776, 0.315], [-6.152, -1.776, 0.315], [-4.614, 0.888, 0.315], [-3.076, 3.552, 0.315], [-1.538, 0.888, 0.315], [-7.69, 0.888, 2.203], [-3.076, -1.776, 2.203], [-6.152, -1.776, 2.203], [-4.614, 0.888, 2.203], [-3.076, 3.552, 2.203], [-1.538, 0.888, 2.203], [-6.152, -3.552, 2.826], [-4.614, -0.888, 2.826], [-7.69, -0.888, 2.826], [-6.152, 1.776, 2.826], [-1.538, -0.888, 2.826], [-3.076, 1.776, 2.826], [-6.151, -3.552, 4.724], [-4.613, -0.89, 4.724], [-7.684, -0.888, 4.722], [-6.146, 1.777, 4.726], [-1.536, -0.884, 4.728], [-3.07, 1.777, 4.724], [-7.686, 0.89, 5.343], [-3.075, -1.77, 5.353], [-6.15, -1.781, 5.357], [-4.602, 0.885, 5.351], [-3.068, 3.555, 5.349], [-1.535, 0.892, 5.366], [-7.681, 0.893, 7.23], [-3.071, 3.557, 7.238], [-4.596, 0.882, 7.243], [-3.078, -1.77, 7.247], [-1.536, 0.894, 7.268], [-6.145, -1.783, 7.256], [-4.61, 2.668, 7.822], [-6.144, 0.003, 7.827], [-6.141, -5.324, 7.864], [-4.603, -2.674, 7.871], [-1.546, 2.675, 7.907], [-3.054, -0.0, 7.911], [-4.648, 2.659, 9.689], [-6.154, 0.017, 9.707], [-9.178, -0.003, 9.758], [-4.578, -2.712, 9.797], [-1.561, 2.703, 9.825], [-3.062, -0.03, 9.85], [-6.113, -1.75, 10.316], [-4.613, 0.905, 10.306], [-3.16, 3.564, 10.419], [-3.07, -1.819, 10.437], [-7.662, 0.84, 10.428], [-1.475, 0.919, 10.468], [-5.034, 1.124, 12.114], [-4.09, 3.785, 12.116], [-5.947, -1.485, 12.158], [-6.742, -4.164, 12.202], [-3.282, -2.179, 12.648], [-7.37, 0.588, 12.689], [-2.638, 0.294, 12.968], [-1.897, 3.103, 13.046], [-4.657, -0.429, 13.846], [-5.386, -3.086, 13.809], [-3.133, 4.946, 13.907], [-3.935, 2.252, 13.905], [-6.006, 1.461, 14.683], [-2.158, -1.198, 14.724], [-6.797, -1.196, 14.686], [-1.395, 1.468, 14.702], [-4.225, -1.999, 15.613], [-8.063, 0.671, 15.626], [-3.474, 0.667, 15.654], [-2.701, 3.335, 15.687], [-0.921, -0.134, 16.561], [-4.768, 2.524, 16.549], [-6.297, -2.8, 16.528], [-5.53, -0.138, 16.536], [-2.978, -0.939, 17.442], [-6.826, 1.724, 17.426], [-2.217, 1.725, 17.433], [-7.595, -0.942, 17.428], [-5.053, -1.735, 18.325], [-5.822, -4.399, 18.339], [-4.288, 0.927, 18.341], [-3.526, 3.59, 18.362], [-7.127, -2.54, 19.244], [-1.752, 0.125, 19.273], [-6.358, 0.129, 19.246], [-5.595, 2.792, 19.251], [-3.057, 1.986, 20.168], [-3.817, -0.674, 20.158], [-8.436, -0.682, 20.147], [-4.591, -3.342, 20.148], [-5.124, 1.181, 21.052], [-5.9, -1.492, 21.02], [-4.364, 3.855, 21.103], [-6.667, -4.144, 21.074]]}}, {"contact_face": "(110)", "contact_strains_percent": [0.9, -4.4], "area_angstrom2": 65.5, "formula": "C64Cr83Si73", "electron_barrier_eV": 0.67, "hole_barrier_eV": 2.47, "interface_energy_J_per_m2": 2.49, "rough_electron_barrier_at_the_opposite_face_eV": 0.95, "k_mesh": [4, 4, 1], "largest_force_eV_per_angstrom": 0.094, "relaxation_settled": true, "thickest_mixed_layer_angstrom": 0.4, "contact_atoms": 83, "contact_atoms_over_3.6_angstrom_from_the_semiconductors": 56, "structure_from_the_learned_potential": {"lattice_angstrom": [[-3.076, 5.327, 0.0], [-7.689, -7.991, 0.0], [1.93, 0.118, 36.461]], "species": ["Cr", "Cr", "Cr", "Cr", "Cr", "Cr", "Cr", "Cr", "Cr", "Cr", "Cr", "Cr", "Cr", "Cr", "Cr", "Cr", "Cr", "Cr", "Cr", "Cr", "Cr", "Cr", "Cr", "Cr", "C", "Si", "Si", "Si", "Si", "Si", "Si", "Si", "Si", "C", "C", "C", "C", "C", "C", "C", "Si", "Si", "Si", "Si", "Si", "Si", "Si", "C", "C", "C", "C", "C", "C", "C", "C", "Si", "Si", "Si", "Si", "Si", "Si", "Si", "Si", "Si", "C", "C", "C", "C", "C", "C", "C", "C", "Si", "Si", "Si", "Si", "Si", "Si", "Si", "Si", "C", "C", "C", "C", "C", "C", "C", "C", "Si", "Si", "Si", "Si", "Si", "Si", "Si", "Si", "C", "C", "C", "C", "C", "C", "C", "C", "Si", "Si", "Si", "Si", "Si", "Si", "Si", "Si", "C", "C", "C", "C", "C", "C", "C", "C", "Si", "Si", "Si", "Si", "Si", "Si", "Si", "Si", "C", "C", "C", "C", "C", "C", "C", "C", "Si", "Si", "Si", "Si", "Si", "Si", "Si", "Si", "C", "C", "C", "C", "C", "C", "C", "C", "Si", "Si", "Si", "Si", "Si", "Si", "Si", "Si", "Cr", "Cr", "Cr", "Cr", "Cr", "Cr", "Cr", "Cr", "Cr", "Cr", "Cr", "Si", "Cr", "Cr", "Cr", "Cr", "Cr", "Cr", "Cr", "Cr", "Cr", "Cr", "Cr", "Cr", "Cr", "Cr", "Cr", "Cr", "Cr", "Cr", "Cr", "Cr", "Cr", "Cr", "Cr", "Cr", "Cr", "Cr", "Cr", "Cr", "Cr", "Cr", "Cr", "Cr", "Cr", "Cr", "Cr", "Cr", "Cr", "Cr", "Cr", "Cr", "Cr", "Cr", "Cr", "Cr", "Cr", "Cr", "Cr", "Cr"], "cartesian_positions_angstrom": [[-1.939, 1.301, -14.813], [-7.31, -7.167, -14.78], [-1.581, -1.158, -14.792], [-2.309, 3.73, -14.773], [-7.694, -4.699, -14.744], [-8.065, -2.285, -14.725], [-3.885, -0.71, -14.726], [-4.254, 1.749, -14.728], [-5.384, -5.174, -14.676], [-3.47, -3.185, -14.655], [-6.193, -0.224, -14.633], [-5.751, -2.766, -14.618], [-0.599, -0.142, -12.843], [-2.837, 0.325, -12.834], [-6.356, -6.177, -12.794], [-8.726, -5.783, -12.789], [-3.361, 2.775, -12.806], [-4.817, -1.684, -12.728], [-9.098, -3.327, -12.722], [-6.787, -3.779, -12.713], [-7.126, -1.306, -12.696], [-2.539, -2.154, -12.711], [-5.136, 0.734, -12.616], [-4.472, -4.201, -12.403], [-1.527, 0.846, -11.045], [-10.599, -2.775, -10.628], [-3.226, -0.108, -10.615], [-9.188, -5.155, -10.598], [-6.18, -5.273, -10.475], [-7.731, -2.672, -10.466], [-6.167, -0.036, -10.461], [-4.588, 2.621, -10.462], [-4.601, -2.623, -10.431], [-4.608, -4.423, -9.836], [-4.607, 0.86, -9.784], [-9.271, -1.742, -9.789], [-6.174, -1.784, -9.781], [-3.028, -1.77, -9.773], [-3.063, 3.507, -9.771], [-7.693, -4.44, -9.722], [-9.229, -1.768, -7.913], [-3.047, 3.556, -7.913], [-4.627, 0.864, -7.909], [-4.614, -4.428, -7.921], [-3.076, -1.779, -7.903], [-6.164, -1.776, -7.898], [-7.69, -4.417, -7.879], [-6.144, 1.777, -7.277], [-7.7, -0.875, -7.278], [-4.61, -0.895, -7.269], [-3.093, 1.78, -7.265], [-9.232, -3.54, -7.259], [-6.148, -3.549, -7.264], [-1.524, -0.906, -7.263], [-7.68, -6.201, -7.247], [-1.534, 0.889, -7.548], [-7.67, -6.202, -5.321], [-6.143, -3.545, -5.365], [-4.618, -0.892, -5.367], [-9.224, -3.542, -5.363], [-7.686, -0.879, -5.372], [-6.157, 1.772, -5.371], [-1.539, -0.907, -5.327], [-3.094, 1.78, -5.328], [-9.221, -1.774, -4.727], [-4.612, -4.437, -4.73], [-3.078, -1.779, -4.732], [-7.689, -4.43, -4.729], [-6.153, -1.772, -4.732], [-4.618, 0.885, -4.732], [-3.07, 3.553, -4.728], [-1.537, 0.888, -4.738], [-9.227, -1.776, -2.832], [-4.614, -4.44, -2.832], [-3.076, -1.776, -2.832], [-7.69, -4.44, -2.832], [-6.152, -1.776, -2.832], [-4.614, 0.888, -2.832], [-3.076, 3.552, -2.832], [-1.538, 0.888, -2.832], [-7.69, -2.664, -2.209], [-6.152, 0.0, -2.209], [-4.614, 2.664, -2.209], [-6.152, -5.327, -2.209], [-4.614, -2.664, -2.209], [-3.076, 0.0, -2.209], [-1.538, 2.664, -2.209], [0.0, 0.0, -2.209], [-7.69, -2.664, -0.315], [-6.152, 0.0, -0.315], [-4.614, 2.664, -0.315], [-6.152, -5.327, -0.315], [-4.614, -2.664, -0.315], [-3.076, 0.0, -0.315], [-1.538, 2.664, -0.315], [0.0, 0.0, -0.315], [-9.227, -1.776, 0.315], [-4.614, -4.44, 0.315], [-3.076, -1.776, 0.315], [-7.69, -4.44, 0.315], [-6.152, -1.776, 0.315], [-4.614, 0.888, 0.315], [-3.076, 3.552, 0.315], [-1.538, 0.888, 0.315], [-9.227, -1.776, 2.203], [-4.614, -4.44, 2.203], [-3.076, -1.776, 2.203], [-7.69, -4.44, 2.203], [-6.152, -1.776, 2.203], [-4.614, 0.888, 2.203], [-3.076, 3.552, 2.203], [-1.538, 0.888, 2.203], [-7.69, -6.215, 2.826], [-6.152, -3.552, 2.826], [-4.614, -0.888, 2.826], [-9.227, -3.552, 2.826], [-7.69, -0.888, 2.826], [-6.152, 1.776, 2.826], [-1.538, -0.888, 2.826], [-3.076, 1.776, 2.826], [-7.693, -6.197, 4.718], [-6.165, -3.551, 4.727], [-4.614, -0.902, 4.705], [-9.229, -3.54, 4.729], [-7.691, -0.88, 4.714], [-6.145, 1.763, 4.703], [-1.53, -0.893, 4.703], [-3.071, 1.767, 4.706], [-9.233, -1.747, 5.364], [-4.615, -4.431, 5.353], [-3.067, -1.79, 5.321], [-7.708, -4.432, 5.414], [-6.158, -1.776, 5.363], [-4.604, 0.867, 5.348], [-3.073, 3.539, 5.353], [-1.529, 0.885, 5.342], [-3.055, -1.808, 7.173], [-1.514, 0.864, 7.207], [-3.075, 3.515, 7.223], [-4.613, -4.407, 7.222], [-4.588, 0.843, 7.218], [-6.165, -1.766, 7.241], [-9.24, -1.717, 7.242], [-7.727, -4.42, 7.332], [-10.741, -2.692, 7.823], [-3.023, -0.058, 7.825], [-4.617, 2.609, 7.835], [-6.157, 0.011, 7.848], [-4.597, -2.627, 7.849], [-7.726, -2.608, 7.887], [-6.147, -5.243, 7.93], [-1.578, 2.607, 7.948], [-10.594, -2.855, 9.678], [-2.697, -0.185, 9.664], [-4.724, 2.437, 9.702], [-6.198, 0.013, 9.71], [-8.01, -2.403, 9.729], [-4.464, -2.442, 9.712], [-2.073, 2.246, 9.785], [-5.921, -4.841, 9.804], [-3.587, 3.415, 11.451], [-2.919, -1.598, 11.463], [-7.516, -0.763, 11.492], [-1.055, 0.509, 11.498], [-5.199, -1.145, 11.554], [-3.31, 0.986, 11.575], [-5.597, 1.316, 11.582], [-7.09, -3.291, 11.639], [-4.826, -3.665, 11.625], [-9.388, -2.654, 11.672], [-6.723, -5.708, 11.754], [-8.96, -5.043, 11.841], [-1.942, -0.582, 13.548], [-4.224, -0.146, 13.561], [-6.136, -2.13, 13.602], [-2.716, 4.324, 13.606], [-4.64, 2.342, 13.592], [-3.843, -2.587, 13.61], [-6.527, 0.284, 13.628], [-5.734, -4.639, 13.659], [-8.424, -1.737, 13.676], [-2.347, 1.868, 13.65], [-7.723, -6.594, 13.678], [-8.04, -4.11, 13.763], [-5.184, -1.149, 15.65], [-4.797, -3.588, 15.655], [-7.482, -0.715, 15.667], [-7.098, -3.154, 15.674], [-6.716, -5.6, 15.684], [-9.434, -2.69, 15.68], [-9.054, -5.133, 15.67], [-0.972, 0.411, 15.643], [-3.676, 3.312, 15.642], [-3.282, 0.858, 15.622], [-2.893, -1.578, 15.633], [-5.573, 1.294, 15.635], [-6.141, -2.151, 17.695], [-5.759, -4.593, 17.689], [-8.452, -1.709, 17.686], [-8.077, -4.146, 17.681], [-7.701, -6.584, 17.68], [-2.709, 4.296, 17.674], [-2.325, 1.853, 17.671], [-1.94, -0.587, 17.676], [-4.626, 2.296, 17.68], [-4.235, -0.149, 17.691], [-3.843, -2.592, 17.689], [-6.53, 0.292, 17.694], [-7.106, -3.155, 19.698], [-6.731, -5.589, 19.687], [-9.426, -2.706, 19.682], [-9.055, -5.14, 19.68], [-0.986, 0.41, 19.689], [-3.672, 3.29, 19.704], [-3.288, 0.851, 19.717], [-2.896, -1.594, 19.746], [-5.578, 1.291, 19.737], [-5.183, -1.158, 19.743], [-4.794, -3.602, 19.731], [-7.489, -0.709, 19.711]]}, "structure_relaxed_in_r2scan": {"lattice_angstrom": [[-3.076, 5.327, 0.0], [-7.689, -7.991, 0.0], [1.896, 0.209, 36.527]], "species": ["Cr", "Cr", "Cr", "Cr", "Cr", "Cr", "Cr", "Cr", "Cr", "Cr", "Cr", "Cr", "Cr", "Cr", "Cr", "Cr", "Cr", "Cr", "Cr", "Cr", "Cr", "Cr", "Cr", "Cr", "C", "Si", "Si", "Si", "Si", "Si", "Si", "Si", "Si", "C", "C", "C", "C", "C", "C", "C", "Si", "Si", "Si", "Si", "Si", "Si", "Si", "C", "C", "C", "C", "C", "C", "C", "C", "Si", "Si", "Si", "Si", "Si", "Si", "Si", "Si", "Si", "C", "C", "C", "C", "C", "C", "C", "C", "Si", "Si", "Si", "Si", "Si", "Si", "Si", "Si", "C", "C", "C", "C", "C", "C", "C", "C", "Si", "Si", "Si", "Si", "Si", "Si", "Si", "Si", "C", "C", "C", "C", "C", "C", "C", "C", "Si", "Si", "Si", "Si", "Si", "Si", "Si", "Si", "C", "C", "C", "C", "C", "C", "C", "C", "Si", "Si", "Si", "Si", "Si", "Si", "Si", "Si", "C", "C", "C", "C", "C", "C", "C", "C", "Si", "Si", "Si", "Si", "Si", "Si", "Si", "Si", "C", "C", "C", "C", "C", "C", "C", "C", "Si", "Si", "Si", "Si", "Si", "Si", "Si", "Si", "Cr", "Cr", "Cr", "Cr", "Cr", "Cr", "Cr", "Cr", "Cr", "Cr", "Cr", "Si", "Cr", "Cr", "Cr", "Cr", "Cr", "Cr", "Cr", "Cr", "Cr", "Cr", "Cr", "Cr", "Cr", "Cr", "Cr", "Cr", "Cr", "Cr", "Cr", "Cr", "Cr", "Cr", "Cr", "Cr", "Cr", "Cr", "Cr", "Cr", "Cr", "Cr", "Cr", "Cr", "Cr", "Cr", "Cr", "Cr", "Cr", "Cr", "Cr", "Cr", "Cr", "Cr", "Cr", "Cr", "Cr", "Cr", "Cr", "Cr"], "cartesian_positions_angstrom": [[-1.898, 1.21, -14.85], [-7.288, -7.257, -14.805], [-1.559, -1.241, -14.814], [-2.287, 3.645, -14.804], [-7.671, -4.774, -14.776], [-8.043, -2.355, -14.765], [-3.845, -0.789, -14.806], [-4.211, 1.655, -14.783], [-5.37, -5.256, -14.74], [-3.456, -3.269, -14.735], [-6.142, -0.335, -14.725], [-5.74, -2.822, -14.731], [-0.573, -0.218, -12.834], [-2.821, 0.23, -12.852], [-6.321, -6.225, -12.823], [-8.682, -5.856, -12.789], [-3.334, 2.666, -12.851], [-4.771, -1.831, -12.785], [-9.07, -3.397, -12.674], [-6.758, -3.841, -12.777], [-7.102, -1.392, -12.768], [-2.476, -2.251, -12.794], [-5.146, 0.617, -12.694], [-4.425, -4.256, -12.584], [-1.522, 0.826, -11.145], [-10.569, -2.785, -10.634], [-3.239, -0.101, -10.614], [-9.174, -5.097, -10.638], [-6.169, -5.3, -10.48], [-7.747, -2.688, -10.492], [-6.175, -0.012, -10.478], [-4.589, 2.634, -10.488], [-4.616, -2.652, -10.464], [-4.618, -4.432, -9.791], [-4.603, 0.877, -9.772], [-9.262, -1.751, -9.761], [-6.184, -1.78, -9.794], [-3.044, -1.773, -9.781], [-3.057, 3.509, -9.765], [-7.676, -4.448, -9.715], [-9.234, -1.771, -7.9], [-3.05, 3.547, -7.913], [-4.627, 0.868, -7.91], [-4.62, -4.431, -7.912], [-3.08, -1.781, -7.915], [-6.172, -1.775, -7.913], [-7.688, -4.424, -7.878], [-6.15, 1.775, -7.263], [-7.702, -0.88, -7.259], [-4.618, -0.898, -7.265], [-3.09, 1.772, -7.254], [-9.231, -3.547, -7.245], [-6.153, -3.546, -7.249], [-1.529, -0.909, -7.258], [-7.692, -6.209, -7.238], [-1.538, 0.882, -7.636], [-7.682, -6.209, -5.331], [-6.148, -3.544, -5.364], [-4.62, -0.893, -5.373], [-9.227, -3.546, -5.362], [-7.689, -0.882, -5.368], [-6.158, 1.774, -5.372], [-1.539, -0.903, -5.34], [-3.091, 1.774, -5.339], [-9.226, -1.774, -4.718], [-4.614, -4.437, -4.72], [-3.078, -1.778, -4.725], [-7.69, -4.435, -4.72], [-6.154, -1.772, -4.72], [-4.62, 0.884, -4.724], [-3.073, 3.549, -4.721], [-1.54, 0.885, -4.724], [-9.227, -1.776, -2.832], [-4.614, -4.44, -2.832], [-3.076, -1.776, -2.832], [-7.69, -4.44, -2.832], [-6.152, -1.776, -2.832], [-4.614, 0.888, -2.832], [-3.076, 3.552, -2.832], [-1.538, 0.888, -2.832], [-7.69, -2.664, -2.209], [-6.152, 0.0, -2.209], [-4.614, 2.664, -2.209], [-6.152, -5.327, -2.209], [-4.614, -2.664, -2.209], [-3.076, 0.0, -2.209], [-1.538, 2.664, -2.209], [0.0, 0.0, -2.209], [-7.69, -2.664, -0.315], [-6.152, 0.0, -0.315], [-4.614, 2.664, -0.315], [-6.152, -5.327, -0.315], [-4.614, -2.664, -0.315], [-3.076, 0.0, -0.315], [-1.538, 2.664, -0.315], [0.0, 0.0, -0.315], [-9.227, -1.776, 0.315], [-4.614, -4.44, 0.315], [-3.076, -1.776, 0.315], [-7.69, -4.44, 0.315], [-6.152, -1.776, 0.315], [-4.614, 0.888, 0.315], [-3.076, 3.552, 0.315], [-1.538, 0.888, 0.315], [-9.227, -1.776, 2.203], [-4.614, -4.44, 2.203], [-3.076, -1.776, 2.203], [-7.69, -4.44, 2.203], [-6.152, -1.776, 2.203], [-4.614, 0.888, 2.203], [-3.076, 3.552, 2.203], [-1.538, 0.888, 2.203], [-7.69, -6.215, 2.826], [-6.152, -3.552, 2.826], [-4.614, -0.888, 2.826], [-9.227, -3.552, 2.826], [-7.69, -0.888, 2.826], [-6.152, 1.776, 2.826], [-1.538, -0.888, 2.826], [-3.076, 1.776, 2.826], [-7.693, -6.196, 4.728], [-6.164, -3.549, 4.734], [-4.611, -0.901, 4.711], [-9.229, -3.54, 4.738], [-7.69, -0.879, 4.719], [-6.142, 1.765, 4.708], [-1.527, -0.892, 4.712], [-3.07, 1.767, 4.715], [-9.232, -1.745, 5.36], [-4.611, -4.427, 5.344], [-3.063, -1.788, 5.317], [-7.706, -4.428, 5.414], [-6.156, -1.772, 5.356], [-4.601, 0.867, 5.344], [-3.07, 3.539, 5.355], [-1.527, 0.886, 5.344], [-3.052, -1.806, 7.181], [-1.51, 0.863, 7.223], [-3.072, 3.516, 7.243], [-4.609, -4.4, 7.224], [-4.59, 0.846, 7.228], [-6.164, -1.757, 7.247], [-9.234, -1.716, 7.252], [-7.724, -4.411, 7.354], [-10.736, -2.69, 7.83], [-3.021, -0.056, 7.82], [-4.616, 2.61, 7.828], [-6.157, 0.017, 7.841], [-4.593, -2.618, 7.834], [-7.721, -2.594, 7.897], [-6.138, -5.239, 7.915], [-1.574, 2.604, 7.959], [-10.622, -2.84, 9.698], [-2.735, -0.201, 9.673], [-4.749, 2.44, 9.704], [-6.2, -0.004, 9.719], [-8.008, -2.351, 9.757], [-4.474, -2.438, 9.708], [-2.068, 2.238, 9.806], [-5.905, -4.874, 9.791], [-3.606, 3.405, 11.445], [-2.934, -1.584, 11.489], [-7.518, -0.771, 11.544], [-1.082, 0.511, 11.512], [-5.207, -1.164, 11.555], [-3.334, 0.993, 11.536], [-5.614, 1.315, 11.558], [-7.112, -3.297, 11.615], [-4.834, -3.668, 11.585], [-9.409, -2.675, 11.667], [-6.74, -5.702, 11.72], [-8.975, -5.045, 11.844], [-1.973, -0.597, 13.552], [-4.254, -0.142, 13.565], [-6.142, -2.156, 13.604], [-2.715, 4.3, 13.588], [-4.662, 2.318, 13.585], [-3.859, -2.604, 13.584], [-6.547, 0.279, 13.598], [-5.753, -4.635, 13.646], [-8.439, -1.726, 13.654], [-2.378, 1.859, 13.656], [-7.749, -6.591, 13.642], [-8.043, -4.12, 13.752], [-5.199, -1.15, 15.625], [-4.804, -3.592, 15.64], [-7.492, -0.716, 15.651], [-7.107, -3.16, 15.662], [-6.724, -5.606, 15.674], [-9.446, -2.691, 15.664], [-9.063, -5.138, 15.665], [-0.984, 0.402, 15.636], [-3.688, 3.31, 15.638], [-3.295, 0.854, 15.616], [-2.908, -1.58, 15.616], [-5.583, 1.293, 15.623], [-6.153, -2.15, 17.696], [-5.772, -4.598, 17.685], [-8.464, -1.713, 17.681], [-8.085, -4.15, 17.681], [-7.71, -6.584, 17.685], [-2.714, 4.293, 17.677], [-2.332, 1.849, 17.67], [-1.948, -0.588, 17.668], [-4.635, 2.297, 17.66], [-4.244, -0.149, 17.682], [-3.854, -2.592, 17.672], [-6.544, 0.291, 17.684], [-7.116, -3.15, 19.703], [-6.735, -5.59, 19.701], [-9.431, -2.706, 19.695], [-9.058, -5.134, 19.699], [-0.99, 0.41, 19.695], [-3.672, 3.288, 19.7], [-3.293, 0.855, 19.704], [-2.9, -1.592, 19.732], [-5.588, 1.296, 19.727], [-5.196, -1.155, 19.73], [-4.805, -3.596, 19.731], [-7.501, -0.704, 19.722]]}}], "notes_on_the_results": {"notes": ["the search could add or remove atoms at the chemical potentials given, as if from a reservoir, and the interface energy includes what that gained; had the two crystals been their only source, with pure elements left over, the same cells would give 2.60 J/m², or less if those elements reacted in turn"]}, "run_times": ["structure search with the learned potential PET-MAD, 8 runs (141 to 220 atoms): 496 to 1,312 s each on 16 vCPUs (AMD EPYC, Intel Xeon).", "r²SCAN relaxation in our DFT code, 2 runs (171 to 220 atoms): 243 to 303 s each on 16 vCPUs (AMD EPYC, Intel Xeon).", "r²SCAN single point in our DFT code (171 atoms): 1,009 s on 16 vCPUs (AMD EPYC).", "r²SCAN single point in our DFT code (220 atoms): 252 s on 16 vCPUs (AMD EPYC)."]}